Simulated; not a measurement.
{"formula": "Ir3Ge4", "space_group": "C2/m", "property": "orbital make-up of the electronic states", "method": {"name": "r²SCAN, with Löwdin's projections of the states", "program": "our DFT code", "known_error": "In our tests on 61 crystals, our DFT code and VASP agreed within 0.05 eV on a centre and 1 point on a share nine times in ten, but another choice of orbitals often changes a share by 10 to 60% of itself, and typically moves a centre by 0.1 eV, or by 0.3 for an early metal's d and 0.7 for a metal's p."}, "notes": ["Our DFT code projects the states on free atoms' orbitals, made orthogonal by Löwdin's method, and our own script averages over energy, so counts and shares are approximate.", "A shell's centre is the mean energy of the middle 80% of its filled states, over all its element's atoms, and its marks are the means around their 10% and 90% points. Its count includes its share of the bonds, so a formally empty shell has one too.", "Energies are from the Fermi level, and states are counted down to −12 eV, or −17 for Ge 4s and Ge 4p. A shell may have gaps between its marks, so its centre is a mean and needn't be a level. Weight in a distant band can pull a mark far out, and the centre too.", "Densities of states are of both spins, and are converged to about 5%, except beside narrow peaks and in dips. Those at the Fermi level are averaged over about 0.1 eV, so beside a steep edge they take in its tail.", "The rest of the states lies in shells that aren't named, such as most elements' outer s, or in no orbital, as between the atoms. Most metals' empty p shells aren't projected on, so their neighbours' counts and shares take in part of that weight.", "These states are calculated without spin–orbit coupling, which would split Ir 5d."], "structure": {"cell": {"a": 12.199, "b": 3.59, "c": 6.163, "beta": 114.44}, "sites": [["Ir", "2a", 0, 0, 0], ["Ir", "4i", 0.2551, 0, 0.3049], ["Ge", "4i", 0.1574, 0, 0.843], ["Ge", "4i", 0.403, 0, 0.706]], "relaxed_in": "r²SCAN", "starting_structure": "a calculated one from the Alexandria database"}, "values": {"filled_shells": {"Ir 5d": {"electrons_per_atom": 8.1, "centre_eV": -3.07, "lower_mark_eV": -5.9, "upper_mark_eV": -1.1}, "Ge 4s": {"electrons_per_atom": 1.5, "centre_eV": -8.82, "lower_mark_eV": -11.0, "upper_mark_eV": -3.5}, "Ge 4p": {"electrons_per_atom": 2.5, "centre_eV": -3.72, "lower_mark_eV": -7.4, "upper_mark_eV": -0.9}}, "states_at_the_fermi_level_per_eV_per_atom": 0.43, "mean_states_per_eV_per_atom_in_ranges_from_the_fermi_level": {"−1.5 to 0 eV": 0.62, "−0.3 to 0 eV": 0.43, "0 to 0.3 eV": 0.35, "0 to 1.5 eV": 0.24}, "shares_at_the_fermi_level_percent": {"Ge 4p": 45, "Ir 5d": 44, "Ge 4s": 5, "the rest": 6}, "states_at_the_fermi_level_per_eV_per_atom_of_its_element": {"Ir 5d": 0.44, "Ge 4s": 0.039, "Ge 4p": 0.34}}, "ground_state": {"method": "r²SCAN", "program": "our DFT code", "energy_above_hull_meV_per_atom": 53, "magnetic_order": "none"}, "notes_on_the_results": {"notes": ["Within 1.5 eV of the Fermi level the density of states, per eV and atom and averaged over about 0.1 eV, is highest (1.10) at −1.40 eV. Within 1.5 eV of the Fermi level it is lowest (0.14) at +0.85 eV."]}, "run_times": {"this_property": ["Our DFT code, r²SCAN single point with density of states (7 atoms, 700 k-points, 4,332-point k-mesh for the density of states): 34 s on 16 vCPUs (AMD EPYC)."]}}